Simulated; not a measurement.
{"formula": "C8H14O4", "space_group": "P2_1/c", "property": "orbital make-up of the electronic states", "method": {"name": "r²SCAN+rVV10, with Löwdin's projections of the states", "program": "our DFT code", "known_error": "In our tests on 61 crystals, our DFT code and VASP agreed within 0.05 eV on a centre and 1 point on a share nine times in ten, but another choice of orbitals often changes a share by 10 to 60% of itself, and typically moves a centre by 0.1 eV, or by 0.3 for an early metal's d and 0.7 for a metal's p."}, "notes": ["Our DFT code projects the states on free atoms' orbitals, made orthogonal by Löwdin's method, and our own script averages over energy, so counts and shares are approximate.", "A shell's centre is the mean energy of the middle 80% of its filled states, over all its element's atoms, and its marks are the means around their 10% and 90% points. Its count includes its share of the bonds, so a formally empty shell has one too.", "Energies are from the valence-band top, and states are counted down to −12 eV. A shell may have gaps between its marks, so its centre is a mean and needn't be a level. Weight in a distant band can pull a mark far out, and the centre too.", "The shares of the highest filled and the lowest empty state are means over any states that are degenerate with them. Those within 0.3 eV can differ, since a flatter band nearby can outweigh that state.", "The rest of the states lies in shells that aren't named, such as most elements' outer s, or in no orbital, as between the atoms.", "The remaining notes are on the crystal's structure and ground state.", "In a crystal of molecules, the gap in r²SCAN+rVV10 was typically 35 to 45% narrower than by G₀W₀ in our tests."], "caution": "Some of these results are doubtful; see the notes after them.", "values": {"filled_shells": {"C 2p": {"electrons_per_atom": 2.8, "centre_eV": -4.23, "lower_mark_eV": -8.9, "upper_mark_eV": -1.9}, "H 1s": {"electrons_per_atom": 0.8, "centre_eV": -4.63, "lower_mark_eV": -11.0, "upper_mark_eV": -1.9}, "O 2p": {"electrons_per_atom": 4.5, "centre_eV": -3.55, "lower_mark_eV": -7.8, "upper_mark_eV": -0.6}}, "shares_within_0.3_eV_of_the_valence_band_top_percent": {"O 2p": 88, "C 2p": 6, "H 1s": 1, "the rest": 5}, "shares_within_0.3_eV_of_the_conduction_band_bottom_percent": {"C 2p": 48, "O 2p": 48, "H 1s": 1, "the rest": 4}, "shares_of_the_highest_filled_state_percent": {"O 2p": 88, "C 2p": 6, "H 1s": 1, "the rest": 4}, "shares_of_the_lowest_empty_state_percent": {"C 2p": 48, "O 2p": 47, "H 1s": 1, "the rest": 3}}, "structure": {"cell": {"a": 4.142, "b": 9.868, "c": 11.065, "beta": 90.96}, "sites": [["C", "4e", 0.1221, 0.0248, 0.0483], ["C", "4e", 0.1742, 0.2128, 0.2716], ["C", "4e", 0.3252, 0.2203, 0.1484], ["C", "4e", 0.3808, 0.1368, 0.6049], ["H", "4e", 0.0463, 0.7271, 0.7251], ["H", "4e", 0.1506, 0.0843, 0.5917], ["H", "4e", 0.1195, 0.1082, 0.2961], ["H", "4e", 0.3425, 0.2544, 0.3387], ["H", "4e", 0.5107, 0.1363, 0.5199], ["H", "4e", 0.5217, 0.0817, 0.6731], ["H", "4e", 0.5482, 0.1618, 0.1467], ["O", "4e", 0.1052, 0.1577, 0.0587], ["O", "4e", 0.3002, 0.55, 0.6046]], "relaxed_in": "r²SCAN+rVV10", "starting_structure": "a measured one from the Crystallography Open Database"}, "ground_state": {"method": "r²SCAN+rVV10", "program": "our DFT code", "energy_above_hull_meV_per_atom": 148, "magnetic_order": "none"}, "notes_on_the_results": {"notes": ["What a shell has below the lowest energy that is counted, as in the 2s bands of N, O and F, is left out, so its count can be short. That limit may run through a band here, so the marks and centres of H 1s may depend on it.", "The remaining notes are on the crystal's structure and ground state.", "Its volume ends 5% smaller than in the measured structure from which it began. The calculation leaves out thermal and zero-point expansion."]}, "run_times": {"this_property": ["Our DFT code, r²SCAN+rVV10 single point with density of states (52 atoms, 54 k-points, 420-point k-mesh for the density of states): 35 s on 16 vCPUs (AMD EPYC)."]}}